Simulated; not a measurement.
{"formula": "CrPd14Ge", "space_group": "P4/mmm", "property": "magnetic ground state among collinear orders", "method": {"name": "r²SCAN", "program": "dft", "known_error": "On metals of V to Ni other than oxides and halides in our tests, it told rightly whether a magnet has a net moment or is an antiferromagnet in 82 of 96, made strong magnets' net moments 14% too large on average, and gave moments to 13 of 22 that have no magnetic order. Its competing phases and elements may have used any of our builds. Put on one zero, their energies agreed within 0.13 meV per atom in nine of ten, but about one magnetic run in fifty ended in another state."}, "notes": ["The moments are spins alone, and a site's is that within a sphere whose radius is about 0.4 of its atom's shortest bond.", "A label such as Pd1 counts that element's sites, in the structure's order.", "The polarisation is averaged over about 0.1 eV.", "Moments that are too large can reverse the polarisation's sign, as they do in iron.", "r²SCAN puts the magnetic metals Cr, Fe and Co too low in energy beside many of their compounds, so one that has been made can seem unstable, most of all where that element is among its competing phases.", "In our tests r²SCAN made most magnetic metals' net moments too large, a few by over half. A weak moment can be several times too large, and even a large one may not be real."], "caution": "Some of these results are doubtful; see the notes after them.", "values": {"magnetic_order": "ferromagnetic", "kind_of_order_is_decided_in_this_method": true, "net_moment_μB_per_formula_unit": 3.07, "magnetisation_T": 0.15, "site_moments_μB": {"Cr": 3.29, "Pd1": 0.1, "Pd2": -0.17, "Pd3": -0.07, "Pd5": -0.04}, "spin_polarisation_at_fermi_level_percent": 24, "list_of_orders": [{"order": "spins opposed in half of the Cr–Cr pairs at 5.54 Å and none at 7.71 Å", "energy_meV_per_magnetic_atom": -2.5}, {"order": "spins opposed in none of the Cr–Cr pairs at 5.54 Å and all at 7.71 Å", "energy_meV_per_magnetic_atom": -0.6}, {"order": "parallel spins", "energy_meV_per_magnetic_atom": 0}, {"order": "spins opposed in half of the Cr–Cr pairs at 5.54 Å and all at 7.71 Å", "energy_meV_per_magnetic_atom": 8.8}, {"order": "spins opposed in all of the Cr–Cr pairs at 5.54 Å and all at 7.71 Å", "energy_meV_per_magnetic_atom": 11.9}]}, "structure": {"cell": {"a": 5.545, "c": 7.709}, "sites": [["Cr", "1a", 0, 0, 0], ["Pd", "1b", 0, 0, 0.5], ["Pd", "1d", 0.5, 0.5, 0.5], ["Pd", "2e", 0, 0.5, 0.5], ["Pd", "2f", 0, 0.5, 0], ["Pd", "8r", 0.2507, 0.2507, 0.2435], ["Ge", "1c", 0.5, 0.5, 0]], "relaxed_in": "r²SCAN", "starting_structure": "a calculated one from the Alexandria database"}, "ground_state": {"method": "r²SCAN", "program": "dft", "energy_above_hull_meV_per_atom": 34}, "notes_on_the_results": {"notes": ["By their coarse meshes of k-points, the list's energies can be several meV off.", "This is the lowest state found from seven collinear starts. The list's distances and energies, per Cr, are from rougher runs with fewer k-points, on the structure relaxed from parallel spins. With the full k-points, and relaxed only where that promised a gain, the best other state (spins opposed in none of the pairs at 5.54 Å and all at 7.71 Å) lies 4.5 meV per Cr higher. The list leaves out further states, from +14.5 up."]}}